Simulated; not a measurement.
{"formula": "AuSn4", "space_group": "Ccce", "property": "surface energy and work function", "of": {"face": "(1 1 0)", "termination": "Sn, with Sn at 0.98 Å and Au at 1.18 Å beneath it as cut"}, "method": {"name": "r²SCAN on a slab", "program": "dft"}, "notes": ["The cut breaks 18.0 Sn–Sn (3.06 to 3.48 Å) and 9.0 Au–Sn (2.89 to 2.90 Å) bonds per nm², for the two new faces together.", "The slab is bare and stoichiometric. A learned potential (PET-OMat) chose its cut and starting positions, from which r²SCAN relaxed it.", "The values leave out spin–orbit coupling.", "The remaining notes are on the crystal's structure and ground state.", "r²SCAN puts grey tin, the reference for Sn, about 0.1 eV per atom too far below white tin, the metal (against the real difference in Mehl et al., arXiv:2010.07168). So a metal's formation energy can be about 0.1 eV too high for each Sn atom, as our fit to measured intermetallics also finds, with a wide scatter. That changes its energy above the hull only where elemental Sn is a competing phase."], "caution": "Some of these results are doubtful; see the notes after them.", "values": {"surface_energy_J_per_m2": null, "work_function_eV": null}, "structure": {"origin_choice": 2, "cell": {"a": 6.574, "b": 11.858, "c": 6.539}, "sites": [["Au", "4a", 0, 0.25, 0.25], ["Sn", "16i", 0.1649, 0.1194, 0.5852]], "relaxed_in": "r²SCAN", "starting_structure": "a calculated one from the Materials Project", "slab": {"atoms": 30, "thickness_A": 17.2, "surface_cell": {"a": 6.54, "b": 6.78, "gamma": 90.0}}}, "ground_state": {"method": "r²SCAN", "program": "dft", "energy_above_hull_meV_per_atom": 85, "magnetic_order": "none"}, "notes_on_the_results": {"notes": ["More than 3.5 Å below the face, neighbouring atoms move 0.8 Å against each other as the slab relaxes, so it may no longer be a piece of this crystal. So its figures are unreliable, and none is given as a value."], "on_the_method": {"known_error": "None applies, since it gives no value."}}, "run_times": {"this_property": ["The learned potential PET-OMat, first guess at the structure, which DFT may not use (10 atoms): 9 s on 4 vCPUs (AMD EPYC).", "The learned potential PET-OMat, screening and relaxations of candidate slabs, 3 runs (at most 112 atoms): from 75 s (1 face) to 8.0 min (14 faces) on 16 vCPUs (AMD EPYC), summing to 11 min.", "r²SCAN relaxation in a fixed cell, 4 runs (36 k-points, cell with vacuum): from 2.2 min (20 atoms, 4 steps) to 12 min (30 atoms, 11 steps) on 16 vCPUs (AMD EPYC), summing to 29 min.", "r²SCAN single point, 7 runs: from 21 s (10 atoms, 720 k-points) to 1.8 min (30 atoms, 72 k-points, cell with vacuum) on 16 vCPUs (AMD EPYC), summing to 6.4 min.", "Together these used 12 vCPU-hours.", "These runs were for 4 cuts of its faces together."]}}